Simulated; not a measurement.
{"formula": "TlInCl3", "space_group": "P-3", "property": "electric field gradients and quadrupole couplings", "method": {"name": "r²SCAN+rVV10", "program": "dft", "known_error": "In our tests on 74 crystals, 83 quadrupole couplings of various elements lay typically 10% from the measured ones, and within 25% four times in five, though small ones can be far off."}, "notes": ["The gradients are for atoms at rest. Vzz is the tensor's principal value of largest size. A coupling is the size of eQVzz/h, for the isotope's tabulated quadrupole moment Q (Stone, IAEA, INDC(NDS)-0833, 2021). A site's number counts its element's sites in the structure's order.", "Spin–orbit coupling is left out, which can move the gradients at and beside Tl and In. In our tests it moved some heavy elements' by next to nothing, and Bi's in Bi₂Se₃ by over half.", "We haven't compared a gradient at Tl1 and Tl2 with measurement, so the known error doesn't cover it.", "The remaining notes are on the crystal's structure and ground state.", "Without spin–orbit coupling, the gap in r²SCAN+rVV10 of a halide of Tl or Pb is typically about 10% too narrow."], "caution": "The crystal's structure or ground state is in some doubt; see the notes after the results.", "values": {"sites": {"Tl1": {"Vzz_1e21_V_per_m2": 8.18, "asymmetry": 0.0}, "Tl2": {"Vzz_1e21_V_per_m2": -1.4, "asymmetry": 0.0}, "In1": {"Vzz_1e21_V_per_m2": -17.7, "asymmetry": 0.0, "isotope": "115In", "quadrupole_coupling_size_MHz": 331, "highest_NQR_line_MHz": 55.2}, "In2": {"Vzz_1e21_V_per_m2": -18.8, "asymmetry": 0.0, "isotope": "115In", "quadrupole_coupling_size_MHz": 351, "highest_NQR_line_MHz": 58.4}, "Cl1": {"Vzz_1e21_V_per_m2": 12.3, "asymmetry": 0.06, "Vzz_axis": "towards a neighbouring In", "isotope": "35Cl", "quadrupole_coupling_size_MHz": 24.2, "highest_NQR_line_MHz": 12.1}, "Cl2": {"Vzz_1e21_V_per_m2": 11.7, "asymmetry": 0.18, "Vzz_axis": "towards a neighbouring In", "isotope": "35Cl", "quadrupole_coupling_size_MHz": 23.2, "highest_NQR_line_MHz": 11.7}}}, "structure": {"cell": {"a": 8.083, "c": 10.507}, "sites": [["Tl", "2c", 0, 0, 0.2355], ["Tl", "2d", "1/3", "2/3", 0.3712], ["In", "2d", "1/3", "2/3", 0.7392], ["In", "2d", "1/3", "2/3", 0.9963], ["Cl", "6g", 0.0875, 0.3951, 0.12], ["Cl", "6g", 0.1004, 0.3842, 0.6193]], "relaxed_in": "r²SCAN+rVV10", "starting_structure": "a guess, made by putting other elements into another crystal's structure, and relaxing or resizing it with learned potentials"}, "ground_state": {"method": "r²SCAN+rVV10", "program": "dft", "energy_above_hull_meV_per_atom": 1, "magnetic_order": "none"}, "notes_on_the_results": {"notes": ["By Löwdin's projections, Cl1's p orbital along the axis of Vzz holds 1.67 electrons, and the two across it 1.89 each on average; Cl2's p orbital along the axis of Vzz holds 1.67 electrons, and the two across it 1.87 each on average. These counts move charge from anions to cations, so they compare only between sites with like neighbours, and to about 0.03 electron. In our tests such counts followed large changes of a gradient, but not always those of about 10%.", "The remaining notes are on the crystal's structure and ground state.", "Learned potentials relaxed some other structures of this formula and put them higher, and DFT didn't calculate them, so one may still be lower."]}, "run_times": {"this_property": ["r²SCAN+rVV10 single point with electric field gradients (20 atoms, 81 k-points): 11 s on 16 vCPUs (Intel Xeon).", "r²SCAN+rVV10 single point (20 atoms, 81 k-points): 18 s on 16 vCPUs (Intel Xeon).", "Together these used 7.7 vCPU-minutes."]}}